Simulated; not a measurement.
{"formula": "Y4AuS3", "space_group": "Cmmm", "property": "plasma frequency and Fermi velocity", "method": {"name": "r²SCAN", "program": "The DFT code and BoltzTraP2 26.3.1", "known_error": "In our tests on 28 metals, its plasma frequencies missed the measured ones by 13% in the median and were mostly too high, most of all in the magnets Fe and FeSn, at 1.7 and 2.6 times the measured."}, "notes": ["BoltzTraP2 interpolated the bands from 480 irreducible k-points. The sums over the Fermi surface are at 300 K, without spin–orbit coupling. The plasma frequency is Drude's, unscreened. All electrons are taken to have one mean free path λ, which isn't calculated. Correlations that make electrons heavier are left out."], "structure": {"cell": {"a": 8.095, "b": 11.329, "c": 3.916}, "sites": [["Y", "4g", 0.2455, 0, 0], ["Y", "4j", 0, 0.2473, 0.5], ["Au", "2c", 0.5, 0, 0.5], ["S", "2d", 0, 0, 0.5], ["S", "4e", 0.25, 0.25, 0]], "relaxed_in": "r²SCAN", "starting_structure": "a calculated one from the Alexandria database"}, "values": {"plasma_frequency_eV": 3.25, "rms_fermi_velocity_1e5_m_per_s": 3.89, "resistivity_times_mean_free_path_1e-16_ohm_m2": 20.1, "lowest_plasma_frequency_eV": 2.87, "highest_plasma_frequency_eV": 3.61, "resistivity_times_mean_free_path_along_best_axis_1e-16_ohm_m2": 17.7, "resistivity_times_mean_free_path_along_worst_axis_1e-16_ohm_m2": 22.3}, "ground_state": {"method": "r²SCAN", "program": "dft", "energy_above_hull_meV_per_atom": 35, "magnetic_order": "none"}, "notes_on_the_results": {"notes": ["The plasma frequency is 3.61 eV along a, 3.24 along c and 2.87 along b, with a root mean square of 3.25. On their own k-mesh, these sums have 0.60 states per eV and atom at the Fermi level.", "The resistivity times λ is 17.7 × 10⁻¹⁶ Ω m² along a, 20.8 along c and 22.3 along b, with a harmonic mean of 20.1."]}, "run_times": {"this_property": ["r²SCAN single point with band energies (8 atoms, 250 k-points, bands at 74 k-points): 26 s on 4 vCPUs (AMD EPYC).", "r²SCAN single point with band energies, 4 runs (8 atoms, 250 k-points): from 8 s (bands at 205 k-points) to 13 s (bands at 480 k-points) on 16 vCPUs (AMD EPYC), summing to 41 s.", "BoltzTraP2, band interpolation and Boltzmann transport, 3 runs (8 atoms, 5 bands): from 3 s (74 irreducible k-points) to 5 s (480 irreducible k-points) on 4 vCPUs (AMD EPYC), summing to 12 s.", "Together these used 13 vCPU-minutes."]}}